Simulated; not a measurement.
{"formula": "Na3Ga3Te2O12", "space_group": "Ia-3d", "property": "elastic stiffness", "method": {"name": "r²SCAN, from the stresses under strains of about 1% with the atoms relaxed, at 0 K", "program": "dft", "known_error": "In our tests of r²SCAN on semiconductors and insulators without moments, the bulk modulus was typically 6% from the measured one (167 crystals), and the shear modulus 4%, mostly too high (57)."}, "notes": ["The constants are the independent ones, in Voigt's notation.", "The first three moduli are a polycrystal's, as Hill's means of Reuss's and Voigt's bounds, and they give the sound speeds and the Debye temperature. The hydrostatic bulk modulus is a single crystal's, in the limit of zero pressure. The minimum conductivity is Cahill's estimate of what vibrations alone would carry in the same solid fully disordered, at high temperature, and isn't the crystal's.", "An elastically stable crystal can still have unstable vibrations.", "The values leave out spin–orbit coupling.", "The remaining notes are on the crystal's structure and ground state.", "The gap in r²SCAN is typically 20 to 30% too narrow, by our tests."], "structure": {"cell": {"a": 12.372}, "sites": [["Na", "24c", 0.125, 0, 0.25], ["Ga", "24d", 0.375, 0, 0.25], ["Te", "16a", 0, 0, 0], ["O", "96h", 0.0304, 0.0465, 0.6451]], "relaxed_in": "r²SCAN", "starting_structure": "a calculated one from the Materials Project"}, "values": {"bulk_modulus_GPa": 114, "shear_modulus_GPa": 63.6, "young_modulus_GPa": 161, "poisson_ratio": 0.27, "elastically_stable": true, "elastic_constants_GPa": {"C11": 209, "C12": 67.4, "C44": 59.2}, "density_g_per_cm3": 5.09, "hydrostatic_bulk_modulus_GPa": 114, "bulk_modulus_bounds_GPa": [114, 114], "shear_modulus_bounds_GPa": [63.3, 63.8], "universal_anisotropy_index": 0.04, "bulk_over_shear_modulus": 1.8, "young_moduli_along_x_y_z_GPa": [176, 176, 176], "linear_compressibilities_along_x_y_z_per_TPa": [2.91, 2.91, 2.91], "longitudinal_sound_speed_km_per_s": 6.26, "transverse_sound_speed_km_per_s": 3.53, "mean_sound_speed_km_per_s": 3.93, "debye_temperature_K": 514, "minimum_lattice_thermal_conductivity_W_per_m_K": 1.4}, "ground_state": {"method": "r²SCAN", "program": "dft", "energy_above_hull_meV_per_atom": 0, "magnetic_order": "none"}, "run_times": {"this_property": ["r²SCAN relaxation in a fixed cell for the elastic constants, 2 runs (80 atoms, 3×3×3 k-mesh, 5 steps): 5 s each on one H100 GPU.", "r²SCAN relaxation in a fixed cell for the elastic constants (80 atoms, 3×3×3 k-mesh, 1 step): 51 s on 4 vCPUs (Intel Xeon Platinum 8375C).", "Together these used 3.4 vCPU-minutes and 11 s of an H100."]}}